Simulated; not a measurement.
{"formula": "Au6InAl3", "space_group": "P2_1/m", "property": "Bader charges", "method": {"name": "r²SCAN, with Bader's analysis of the density", "program": "our DFT code", "known_error": "In our tests on over 100 crystals, our DFT code's and VASP's mean charges of an element differed by 0.01 e in the median, and by about 0.3 e at most, in perchlorates, where our DFT code's match a calculation with all the electrons."}, "notes": ["Sites are numbered by element in the order of the structure's list, and are given only where an element's atoms differ by 0.05 e or more.", "A Bader charge is not an oxidation state: in a salt it's usually smaller, and in an alloy it also counts how the atoms share the space.", "Our own script averages the atoms' charges, and gives any maximum of the density on a bond between two like atoms of a non-metal or metalloid to those atoms.", "Electrons between the atoms, as in an electride, count as an atom's unless the density has a maximum there.", "The values leave out spin–orbit coupling."], "values": {"mean_charges_e": {"Au": -1.09, "In": 0.73, "Al": 1.95}, "charges_of_unlike_sites_e": {"Au1": -1.0, "Au2": -1.01, "Au3": -1.02, "Au4": -1.3, "Au5": -0.94, "Au6": -1.3, "Al1": 1.92, "Al2": 1.93, "Al3": 2.0}, "mean_basin_volumes_Å3": {"Au": 24.4, "In": 18.1, "Al": 6.8}}, "structure": {"cell": {"a": 9.022, "b": 3.7, "c": 11.318, "beta": 102.08}, "sites": [["Au", "2e", 0.0562, 0.25, 0.4147], ["Au", "2e", 0.1008, 0.25, 0.9582], ["Au", "2e", 0.3855, 0.25, 0.5104], ["Au", "2e", 0.655, 0.25, 0.9146], ["Au", "2e", 0.7605, 0.25, 0.697], ["Au", "2e", 0.7836, 0.25, 0.2137], ["In", "2e", 0.4887, 0.25, 0.2735], ["Al", "2e", 0.0705, 0.25, 0.1834], ["Al", "2e", 0.3786, 0.25, 0.9245], ["Al", "2e", 0.7869, 0.25, 0.4414]], "relaxed_in": "r²SCAN", "starting_structure": "a calculated one from the Alexandria database"}, "ground_state": {"method": "r²SCAN", "program": "our DFT code", "energy_above_hull_meV_per_atom": 61, "magnetic_order": "none"}, "run_times": {"this_property": ["Our DFT code, r²SCAN single point with Bader charges (20 atoms, 240 k-points): 18 s on 16 vCPUs (AMD EPYC)."]}}